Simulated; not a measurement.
{"material": "KTa₀.₂₅Nb₀.₇₅O₃/KNbO₃ on KTa₀.₂₅Nb₀.₇₅O₃(001)", "family": "junctions of perovskite oxides", "design": {"substrate": "KTa0.25Nb0.75O3", "face": "001", "first": "KTa0.25Nb0.75O3", "second": "KNbO3"}, "junction": "KTa₀.₂₅Nb₀.₇₅O₃/KNbO₃ on KTa₀.₂₅Nb₀.₇₅O₃(001)", "structure": "perovskite", "substrate": "KTa₀.₂₅Nb₀.₇₅O₃", "face": "(001)", "method": {"program": "dft", "version": "0.2.0 for most permittivities and relaxations of superlattices", "settings": "PAW at 520 eV. Each layer is relaxed in r²SCAN as a strained bulk crystal. Its band edges are those of a dielectric-dependent hybrid, which is PBE0 with its share of exact exchange set once to the inverse of the layer's electronic permittivity in r²SCAN. r²SCAN adds the shifts from a finer k-mesh and from spin–orbit coupling. The potentials at the atoms of an r²SCAN superlattice line up the two layers, whose middles are held while the interfaces relax, and the barriers are the mean of its two interfaces'."}, "check_against_measurements": {"summary": "The barrier for holes was compared with five measured junctions (Schafranek et al., 2011; Treske et al., 2015; Baniecki et al., 2017; Kim et al., 2019; Hoffmann et al., 2026), which are too few for a verdict. Two of the five are photoemission values that their authors think 0.3 and 0.4 eV too small, and two more junctions were left out since laboratories disagree. Its mean error was 0.58 eV in a value, more than the measured values' mean size of 0.34 eV, and 0.43 eV in a change between two junctions, which beats predicting no change (0.73 eV) only through one of the five. Two barriers calculated as 1.1 eV were measured as 0.16 and 0.30 eV, and one calculated as −0.54 eV as 0.15 eV. HSE06, which hadn't been chosen beforehand, did better on the same five, with 0.37 eV in a value and 0.16 eV in a change. The barrier for electrons did worse than predicting no change, with a mean error of 1.2 eV on six junctions, whose values were derived from valence offsets and gaps, or from tunnelling fits that their authors call underestimates (Kim et al., 2017 and 2019; Cho et al., 2021). Alloys and the gaps are unchecked.", "properties": {"barrier for holes": {"bar": "missed, with too few cases, an error in a change of 0.43 eV, against a bar of 0.35 and 0.73 for predicting no change, and an error in a value of 0.58 eV, against a bar of 0.17", "least_change_taken_as_resolved": "0.75 eV"}}, "failed": {"barrier for electrons": "an error in a change of 0.83 eV, against a bar of 0.13 and 0.27 for predicting no change"}}, "warnings": "An alloy is one small ordered cell, the interfaces are undoped, and the atoms don't vibrate. Whether a layer could be grown, or would relax its strain, separate or take another structure, is untested. Each bulk layer keeps a centre of inversion, so a ferroelectric is calculated unpolarised. The superlattice's free planes can polarise. In five junctions with a titanate, barring their moves in the plane changed the r²SCAN line-up by up to 0.05 eV. Relaxed in the DFT code's r²SCAN, eleven alloys' lattice constants lay from 0.1% below to 0.8% above the interpolated ones, so an alloy's strains can be out by that much. Two B cations in equal amounts are in rock-salt order, whose gap may be far from a random alloy's. The layers share an AO plane at one interface and a BO₂ plane at the other, and the barriers are the mean of the two. Those planes leave no charge even where the cations' valences differ, so any electron gas is left out.", "definitions": "The barrier for electrons is the second layer's conduction edge less the first's, and that for holes is the first's valence edge less the second's. Of the four methods, the last is the result, and the only one that the check against measurements speaks of. The substrate only sets the lattice in the plane. Strain is positive under tension, against a lattice that in an alloy is interpolated linearly between calculated ones.", "barriers_from_the_first_layer_into_the_second_eV": {"r²SCAN": {"electrons": -0.039, "holes": -0.005}, "HSE06": {"electrons": -0.047, "holes": -0.004}, "dielectric-dependent hybrid": {"electrons": -0.063, "holes": -0.044}, "that hybrid with spin–orbit coupling": {"electrons": -0.082, "holes": -0.046}}, "calculated_alignment": "between straddling and staggered, as one barrier is under 0.1 eV", "layers": [{"material": "KTa₀.₂₅Nb₀.₇₅O₃", "is_an_ordered_model_of_an_alloy": true, "strains_along_the_cell_vectors_in_the_plane_percent": [0.0, 0.0], "principal_strains_in_the_plane_percent": [0.0, 0.0], "strain_along_the_growth_percent": 0.01, "mean_bonds_A": {"Ta–O": 1.996, "Nb–O": 1.998}, "mean_B_O_B_angles_degrees": {"in the plane": 180.0, "across the plane": 180.0}, "electronic_permittivity_r2scan": 5.52, "share_of_exact_exchange": 0.181, "orbitals_of_the_edges_r2scan": {"valence": {"O 2p": 1.0}, "conduction": {"Ta 5d": 0.015, "Nb 4d": 0.985}}, "gap_eV": {"r²SCAN": 1.993, "HSE06": 2.881, "dielectric-dependent hybrid": 3.043, "that hybrid with spin–orbit coupling": 3.019}, "structure_before_relaxing_A": {"symbols": ["O", "O", "O", "O", "O", "O", "O", "O", "O", "O", "O", "O", "Ta", "Nb", "Nb", "Nb", "K", "K", "K", "K"], "cell": [[5.649, 0.0, 0.0], [0.0, 5.649, 0.0], [0.0, 0.0, 7.989]], "positions": [[1.271025, 1.553475, -0.199722], [4.095525, 1.271025, 0.199722], [1.553475, 4.377975, -0.199722], [4.377975, 4.095525, 0.199722], [0.282454, 0.0, 1.99725], [2.542046, 2.8245, 1.99725], [1.271025, 1.553475, 4.194222], [4.095525, 1.271025, 3.794778], [1.553475, 4.377975, 4.194222], [4.377975, 4.095525, 3.794778], [-0.282454, 0.0, 5.99175], [3.106954, 2.8245, 5.99175], [0.0, 0.0, 0.0], [2.8245, 2.8245, 0.0], [0.0, 0.0, 3.9945], [2.8245, 2.8245, 3.9945], [2.8245, 0.0, 1.99725], [0.0, 2.8245, 1.99725], [2.8245, 0.0, 5.99175], [0.0, 2.8245, 5.99175]]}, "structure_after_relaxing_A": {"symbols": ["O", "O", "O", "O", "O", "O", "O", "O", "O", "O", "O", "O", "Ta", "Nb", "Nb", "Nb", "K", "K", "K", "K"], "cell": [[5.649, 0.0, 0.0], [0.0, 5.649, 0.0], [1.2e-05, -1e-05, 7.989655]], "positions": [[1.411068, 1.411091, 7.989617], [4.237901, 1.411053, 4.5e-05], [1.411111, 4.237938, 7.98961], [4.237943, 4.2379, 3.8e-05], [0.0001, -1.1e-05, 1.995743], [2.8244, 2.824479, 1.997378], [1.412139, 1.412164, 3.994866], [4.236888, 1.412089, 3.99478], [1.412124, 4.236901, 3.994875], [4.236873, 4.236826, 3.994789], [5.648912, 1e-06, 5.993912], [2.824612, 2.824512, 5.992277], [0.0, 0.0, -0.0], [2.8245, 2.8245, -0.0], [6e-06, -5e-06, 3.994828], [2.824506, 2.824495, 3.994828], [2.824536, -2.1e-05, 2.000396], [-2.4e-05, 2.824503, 2.000388], [2.824476, 1.1e-05, 5.989259], [3.6e-05, 2.824488, 5.989267]]}}, {"material": "KNbO₃", "is_an_ordered_model_of_an_alloy": false, "strains_along_the_cell_vectors_in_the_plane_percent": [-0.05, -0.05], "principal_strains_in_the_plane_percent": [-0.05, -0.05], "strain_along_the_growth_percent": 0.02, "mean_bonds_A": {"Nb–O": 1.998}, "mean_B_O_B_angles_degrees": {"in the plane": 180.0, "across the plane": 180.0}, "electronic_permittivity_r2scan": 5.73, "share_of_exact_exchange": 0.174, "orbitals_of_the_edges_r2scan": {"valence": {"O 2p": 1.0}, "conduction": {"Nb 4d": 1.0}}, "gap_eV": {"r²SCAN": 1.949, "HSE06": 2.83, "dielectric-dependent hybrid": 2.935, "that hybrid with spin–orbit coupling": 2.891}, "structure_before_relaxing_A": {"symbols": ["O", "O", "O", "O", "O", "O", "O", "O", "O", "O", "O", "O", "Nb", "Nb", "Nb", "Nb", "K", "K", "K", "K"], "cell": [[5.649, 0.0, 0.0], [0.0, 5.649, 0.0], [0.0, 0.0, 7.994546]], "positions": [[1.271025, 1.553475, -0.199892], [4.095525, 1.271025, 0.199892], [1.553475, 4.377975, -0.199892], [4.377975, 4.095525, 0.199892], [0.28241, 0.0, 1.998637], [2.54209, 2.8245, 1.998637], [1.271025, 1.553475, 4.197165], [4.095525, 1.271025, 3.797381], [1.553475, 4.377975, 4.197165], [4.377975, 4.095525, 3.797381], [-0.28241, 0.0, 5.99591], [3.10691, 2.8245, 5.99591], [0.0, 0.0, 0.0], [2.8245, 2.8245, 0.0], [0.0, 0.0, 3.997273], [2.8245, 2.8245, 3.997273], [2.8245, 0.0, 1.998637], [0.0, 2.8245, 1.998637], [2.8245, 0.0, 5.99591], [0.0, 2.8245, 5.99591]]}, "structure_after_relaxing_A": {"symbols": ["O", "O", "O", "O", "O", "O", "O", "O", "O", "O", "O", "O", "Nb", "Nb", "Nb", "Nb", "K", "K", "K", "K"], "cell": [[5.649, 0.0, 0.0], [0.0, 5.649, 0.0], [0.0, 0.0, 7.993868]], "positions": [[1.412339, 1.412186, 7.993782], [4.236839, 1.412314, 8.6e-05], [1.412161, 4.236686, 7.993782], [4.236661, 4.236814, 8.6e-05], [-0.000261, -0.000371, 1.998467], [2.824761, 2.824129, 1.998467], [1.412339, 1.412186, 3.99702], [4.236839, 1.412314, 3.996848], [1.412161, 4.236686, 3.99702], [4.236661, 4.236814, 3.996848], [5.649261, 0.000371, 5.995401], [2.824239, 2.824871, 5.995401], [-0.0, -0.0, 0.0], [2.8245, 2.8245, 0.0], [-0.0, -0.0, 3.996934], [2.8245, 2.8245, 3.996934], [2.824142, -0.000305, 1.998467], [0.000358, 2.824195, 1.998467], [2.824858, 0.000305, 5.995401], [-0.000358, 2.824805, 5.995401]]}}], "superlattice": {"thicknesses_A": {"KNbO₃": 22.0, "KTa₀.₂₅Nb₀.₇₅O₃": 26.0}, "atoms_held": [1, 3, 6, 8, 11, 14, 17, 20, 23, 26, 29, 31, 34, 36, 39, 42, 45, 48, 51, 53, 56, 59, 63, 66, 70, 73, 76, 79, 82, 85, 89, 92, 95, 98, 102, 105, 108, 111, 115, 118], "structure_before_relaxing_A": {"symbols": ["O", "O", "O", "O", "O", "O", "O", "O", "O", "O", "O", "O", "O", "O", "O", "O", "O", "O", "O", "O", "O", "O", "O", "O", "O", "O", "O", "O", "O", "O", "O", "O", "O", "Nb", "Nb", "Nb", "Nb", "Nb", "Nb", "Nb", "Nb", "Nb", "Nb", "Nb", "K", "K", "K", "K", "K", "K", "K", "K", "K", "K", "K", "O", "O", "O", "O", "O", "O", "O", "O", "O", "O", "O", "O", "O", "O", "O", "O", "O", "O", "O", "O", "O", "O", "O", "O", "O", "O", "O", "O", "O", "O", "O", "O", "O", "O", "O", "O", "O", "O", "O", "Ta", "Ta", "Ta", "Nb", "Nb", "Nb", "Nb", "Nb", "Nb", "Nb", "Nb", "Nb", "Nb", "K", "K", "K", "K", "K", "K", "K", "K", "K", "K", "K", "K", "K"], "cell": [[5.649, 0.0, 0.0], [0.0, 5.649, 0.0], [3.9e-05, -3.3e-05, 47.949516]], "positions": [[1.412378, 1.412154, 47.94943], [1.412339, 1.412186, 7.993782], [1.412339, 1.412186, 15.98765], [4.236839, 1.412314, 7.993954], [4.236839, 1.412314, 15.987822], [1.4122, 4.236654, 47.94943], [1.412161, 4.236686, 7.993782], [1.412161, 4.236686, 15.98765], [4.236661, 4.236814, 7.993954], [4.236661, 4.236814, 15.987822], [5.648739, 5.648629, 1.998467], [5.648739, 5.648629, 9.992335], [5.648739, 5.648629, 17.986203], [2.824761, 2.824129, 1.998467], [2.824761, 2.824129, 9.992335], [2.824761, 2.824129, 17.986203], [1.412339, 1.412186, 3.99702], [1.412339, 1.412186, 11.990888], [1.412339, 1.412186, 19.984756], [4.236839, 1.412314, 3.996848], [4.236839, 1.412314, 11.990716], [4.236839, 1.412314, 19.984584], [1.412161, 4.236686, 3.99702], [1.412161, 4.236686, 11.990888], [1.412161, 4.236686, 19.984756], [4.236661, 4.236814, 3.996848], [4.236661, 4.236814, 11.990716], [4.236661, 4.236814, 19.984584], [0.000261, 0.000371, 5.995401], [0.000261, 0.000371, 13.989269], [2.824239, 2.824871, 5.995401], [2.824239, 2.824871, 13.989269], [2.824239, 2.824871, 21.983137], [-0.0, -0.0, -0.0], [5.649, -0.0, 7.993868], [5.649, -0.0, 15.987736], [2.8245, 2.8245, 7.993868], [2.8245, 2.8245, 15.987736], [5.649, -0.0, 3.996934], [5.649, -0.0, 11.990802], [5.649, -0.0, 19.98467], [2.8245, 2.8245, 3.996934], [2.8245, 2.8245, 11.990802], [2.8245, 2.8245, 19.98467], [2.824142, 5.648695, 1.998467], [2.824142, 5.648695, 9.992335], [2.824142, 5.648695, 17.986203], [0.000358, 2.824195, 1.998467], [0.000358, 2.824195, 9.992335], [0.000358, 2.824195, 17.986203], [2.824858, 0.000305, 5.995401], [2.824858, 0.000305, 13.989269], [5.648642, 2.824805, 5.995401], [5.648642, 2.824805, 13.989269], [5.648642, 2.824805, 21.983137], [1.411059, 1.411098, 23.980513], [1.411071, 1.411088, 31.970168], [1.411083, 1.411078, 39.959823], [4.237904, 1.41105, 23.980596], [4.237916, 1.41104, 31.970251], [4.237928, 1.41103, 39.959906], [4.237901, 1.411053, 4.5e-05], [1.411102, 4.237945, 23.980506], [1.411114, 4.237935, 31.970161], [1.411126, 4.237925, 39.959816], [4.237946, 4.237897, 23.980589], [4.237958, 4.237887, 31.970244], [4.23797, 4.237877, 39.959899], [4.237943, 4.2379, 3.8e-05], [0.000103, -1.4e-05, 25.976294], [0.000115, 5.648976, 33.965949], [0.000127, 5.648966, 41.955604], [2.824403, 2.824476, 25.977929], [2.824415, 2.824466, 33.967584], [2.824427, 2.824456, 41.957239], [1.412142, 1.412161, 27.975417], [1.412154, 1.412151, 35.965072], [1.412166, 1.412141, 43.954727], [4.236891, 1.412086, 27.975331], [4.236903, 1.412076, 35.964986], [4.236915, 1.412066, 43.954641], [1.412127, 4.236898, 27.975426], [1.412139, 4.236888, 35.965081], [1.412151, 4.236878, 43.954736], [4.236876, 4.236823, 27.97534], [4.236888, 4.236813, 35.964995], [4.2369, 4.236803, 43.95465], [5.648903, 8e-06, 21.984808], [5.648915, -2e-06, 29.974463], [5.648927, -1.2e-05, 37.964118], [5.648939, -2.2e-05, 45.953773], [2.824615, 2.824509, 29.972828], [2.824627, 2.824499, 37.962483], [2.824639, 2.824489, 45.952138], [5.649003, -3e-06, 23.980551], [5.649015, -1.3e-05, 31.970206], [5.649027, -2.3e-05, 39.959861], [2.824503, 2.824497, 23.980551], [2.824515, 2.824487, 31.970206], [2.824527, 2.824477, 39.959861], [2.8245, 2.8245, -0.0], [5.649009, -8e-06, 27.975379], [5.649021, -1.8e-05, 35.965034], [5.649033, -2.8e-05, 43.954689], [2.824509, 2.824492, 27.975379], [2.824521, 2.824482, 35.965034], [2.824533, 2.824472, 43.954689], [2.824539, 5.648976, 25.980947], [2.824551, 5.648966, 33.970602], [2.824563, 5.648956, 41.960257], [5.648979, 2.8245, 25.980939], [5.648991, 2.82449, 33.970594], [5.649003, 2.82448, 41.960249], [2.824467, 1.8e-05, 21.980155], [2.824479, 8e-06, 29.96981], [2.824491, -2e-06, 37.959465], [2.824503, -1.2e-05, 45.94912], [3.9e-05, 2.824485, 29.969818], [5.1e-05, 2.824475, 37.959473], [6.3e-05, 2.824465, 45.949128]]}, "structure_after_relaxing_A": {"symbols": ["O", "O", "O", "O", "O", "O", "O", "O", "O", "O", "O", "O", "O", "O", "O", "O", "O", "O", "O", "O", "O", "O", "O", "O", "O", "O", "O", "O", "O", "O", "O", "O", "O", "Nb", "Nb", "Nb", "Nb", "Nb", "Nb", "Nb", "Nb", "Nb", "Nb", "Nb", "K", "K", "K", "K", "K", "K", "K", "K", "K", "K", "K", "O", "O", "O", "O", "O", "O", "O", "O", "O", "O", "O", "O", "O", "O", "O", "O", "O", "O", "O", "O", "O", "O", "O", "O", "O", "O", "O", "O", "O", "O", "O", "O", "O", "O", "O", "O", "O", "O", "O", "Ta", "Ta", "Ta", "Nb", "Nb", "Nb", "Nb", "Nb", "Nb", "Nb", "Nb", "Nb", "Nb", "K", "K", "K", "K", "K", "K", "K", "K", "K", "K", "K", "K", "K"], "cell": [[5.649, 0.0, 0.0], [0.0, 5.649, 0.0], [3.9e-05, -3.3e-05, 47.949516]], "positions": [[1.412392, 1.412099, 47.9498], [1.412339, 1.412186, 7.993782], [1.412329, 1.412138, 15.987907], [4.236839, 1.412314, 7.993954], [4.236916, 1.41227, 15.987689], [1.412214, 4.236709, 47.9498], [1.412161, 4.236686, 7.993782], [1.412151, 4.236734, 15.987907], [4.236661, 4.236814, 7.993954], [4.236738, 4.236858, 15.987689], [5.649065, 5.648629, 1.998747], [5.648739, 5.648629, 9.992335], [5.64902, 5.648629, 17.987357], [2.824447, 2.824129, 1.999057], [2.824761, 2.824129, 9.992335], [2.824492, 2.824129, 17.98587], [1.412339, 1.412216, 3.997161], [1.412339, 1.412186, 11.990888], [1.412364, 1.412061, 19.984332], [4.236791, 1.412327, 3.997208], [4.236839, 1.412314, 11.990716], [4.236857, 1.412207, 19.984374], [1.412161, 4.236656, 3.997161], [1.412161, 4.236686, 11.990888], [1.412186, 4.236811, 19.984332], [4.236613, 4.236801, 3.997208], [4.236661, 4.236814, 11.990716], [4.236679, 4.236921, 19.984374], [-9.6e-05, 0.000371, 5.995485], [0.000261, 0.000371, 13.989269], [2.824559, 2.824871, 5.995685], [2.824239, 2.824871, 13.989269], [2.82463, 2.824871, 21.982348], [-0.001055, 0.0, -0.000155], [5.649, 0.0, 7.993868], [5.649049, -0.0, 15.988025], [2.8245, 2.8245, 7.993868], [2.824512, 2.8245, 15.987582], [5.648979, 0.0, 3.996856], [5.649, 0.0, 11.990802], [5.649003, -0.0, 19.985916], [2.824483, 2.8245, 3.997394], [2.8245, 2.8245, 11.990802], [2.824539, 2.8245, 19.984173], [2.824387, 5.648695, 1.998736], [2.824142, 5.648695, 9.992335], [2.824507, 5.648695, 17.985993], [-4.2e-05, 2.824195, 1.99877], [0.000358, 2.824195, 9.992335], [7.6e-05, 2.824195, 17.986009], [2.824529, 0.000305, 5.995469], [2.824858, 0.000305, 13.989269], [5.648943, 2.824805, 5.99547], [5.648642, 2.824805, 13.989269], [5.649002, 2.824805, 21.98055], [1.411101, 1.411211, 23.980391], [1.411071, 1.411088, 31.970168], [1.411167, 1.411147, 39.959779], [4.237965, 1.411178, 23.980481], [4.237916, 1.41104, 31.970251], [4.23789, 1.411095, 39.959821], [4.236867, 1.412189, 0.000309], [1.411144, 4.237832, 23.980384], [1.411114, 4.237935, 31.970161], [1.41121, 4.237856, 39.959772], [4.238007, 4.237769, 23.980474], [4.237958, 4.237887, 31.970244], [4.237932, 4.237812, 39.959814], [4.236909, 4.236764, 0.000302], [0.000135, -1.4e-05, 25.976365], [0.000115, 5.648976, 33.965949], [7.6e-05, 5.648966, 41.954072], [2.824474, 2.824476, 25.977614], [2.824415, 2.824466, 33.967584], [2.824584, 2.824456, 41.957508], [1.412202, 1.412156, 27.975351], [1.412154, 1.412151, 35.965072], [1.412193, 1.412164, 43.954933], [4.236933, 1.412087, 27.975254], [4.236903, 1.412076, 35.964986], [4.236906, 1.412061, 43.954894], [1.412187, 4.236903, 27.97536], [1.412139, 4.236888, 35.965081], [1.412178, 4.236855, 43.954942], [4.236918, 4.236822, 27.975263], [4.236888, 4.236813, 35.964995], [4.236891, 4.236808, 43.954903], [5.648975, 8e-06, 21.985598], [5.648961, -2e-06, 29.974503], [5.648927, -1.2e-05, 37.964118], [5.648986, -2.2e-05, 45.951055], [2.824584, 2.824509, 29.972784], [2.824627, 2.824499, 37.962483], [2.824572, 2.824489, 45.952403], [5.649087, -3e-06, 23.980506], [5.649015, -1.3e-05, 31.970206], [5.649046, -2.3e-05, 39.959127], [2.824538, 2.824497, 23.979893], [2.824515, 2.824487, 31.970206], [2.824556, 2.824477, 39.959812], [2.823513, 2.8245, 0.001133], [5.649057, -8e-06, 27.9753], [5.649021, -1.8e-05, 35.965034], [5.649054, -2.8e-05, 43.952773], [2.824558, 2.824492, 27.97511], [2.824521, 2.824482, 35.965034], [2.824556, 2.824472, 43.954949], [2.824581, 5.648976, 25.980733], [2.824551, 5.648966, 33.970602], [2.824554, 5.648956, 41.960314], [5.649064, 2.8245, 25.980738], [5.648991, 2.82449, 33.970594], [5.649065, 2.82448, 41.96031], [2.824501, 1.8e-05, 21.979558], [2.824524, 8e-06, 29.969641], [2.824491, -2e-06, 37.959465], [2.824411, -1.2e-05, 45.951912], [-1e-06, 2.824485, 29.969635], [5.1e-05, 2.824475, 37.959473], [-7.1e-05, 2.824465, 45.951878]]}}, "run_times": ["r²SCAN relaxation of a strained layer in the DFT code, 4 runs (20 atoms): 23 to 47 s each on 16 vCPUs (AMD EPYC, Intel Xeon).", "r²SCAN bands and permittivity of a strained layer in the DFT code, 2 runs (20 atoms): 49 to 63 s each on 16 vCPUs (AMD EPYC).", "r²SCAN, HSE06, dielectric-dependent hybrid and spin–orbit levels of a strained layer in the DFT code, 2 runs (20 atoms): 76 to 105 s each on 16 vCPUs (AMD EPYC).", "r²SCAN relaxation of the superlattice (120 atoms): 105 s on 16 vCPUs (AMD EPYC)."]}